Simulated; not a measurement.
{"formula": "Tl4AtCl3", "space_group": "Cmmm", "property": "effective masses", "method": {"name": "r²SCAN+rVV10 without spin–orbit coupling or phonons, as the bare bands' conductivity masses, averaged over each edge's carriers at 300 K", "program": "The DFT code and BoltzTraP2 26.3.1", "known_error": "Without spin–orbit coupling, masses in compounds of Tl, Pb, Bi, Po or At can be far off, and in our tests on two lead chalcogenides were about four times the measured ones or more."}, "notes": ["A carrier's mass is the harmonic mean over directions.", "The distance to the next band is the least at one k-point, among the states within 0.1 eV of the edge.", "Spin–orbit coupling on its heavy atoms can change the masses markedly.", "The remaining notes are on the crystal's structure and ground state.", "Nearly all the compounds of At from which the hull is built are copies of like elements' compounds, so a missing competing phase is likelier than usual.", "Spin–orbit coupling, left out unless a result names it, is strong in At. In our r²SCAN tests it raised four astatides' formation energies by 0.2 eV per At atom, lowered KAtF₄'s by as much, and narrowed the astatides' gaps by up to 0.9 eV.", "Without spin–orbit coupling, the gap in r²SCAN+rVV10 of a halide of Tl or Pb is typically about 10% too narrow.", "With spin–orbit coupling a gap in r²SCAN+rVV10 is usually too narrow, so it needn't be nearer the real one than the gap without."], "values": {"electron_mass_mₑ": 0.37, "electron_masses_by_direction_mₑ": {"along b": 0.35, "along a": 0.38, "along c": 0.39}, "electron_density_of_states_mass_mₑ": 0.54, "effective_density_of_conduction_states_at_300_K_per_cm3": 9.9e+18, "conduction_bottom_at": "Γ", "distance_to_the_next_conduction_band_eV": 0.12, "hole_mass_mₑ": 0.38, "hole_masses_by_direction_mₑ": {"along c": 0.28, "along a": 0.3, "along b": 1.0}, "hole_density_of_states_mass_mₑ": 0.41, "effective_density_of_valence_states_at_300_K_per_cm3": 6.7e+18, "valence_top_at": "Γ", "distance_to_the_next_valence_band_eV": 0.22}, "structure": {"cell": {"a": 9.128, "b": 13.111, "c": 4.695}, "sites": [["Tl", "4g", 0.2251, 0, 0], ["Tl", "4j", 0, 0.2385, 0.5], ["At", "2c", 0.5, 0, 0.5], ["Cl", "2d", 0, 0, 0.5], ["Cl", "4e", 0.25, 0.25, 0]], "relaxed_in": "r²SCAN+rVV10", "starting_structure": "a guess, made by putting other elements into another crystal's structure, with its cell estimated from like compounds, by learned potentials and a fit to DFT's volumes"}, "ground_state": {"method": "r²SCAN+rVV10", "program": "dft", "energy_above_hull_meV_per_atom": 56, "magnetic_order": "none"}, "run_times": {"this_property": ["r²SCAN+rVV10 single point with band energies (8 atoms, 32 k-points, bands at 48 k-points): 34 s on 4 vCPUs (Intel Xeon).", "r²SCAN+rVV10 single point with band energies, 5 runs (8 atoms, 32 k-points): from 10 s (bands at 236 k-points) to 34 s (bands at 320 k-points) on 16 vCPUs, summing to 1.7 min.", "BoltzTraP2, band interpolation and Boltzmann transport (8 atoms, 4 bands, 535 irreducible k-points): 13 s on 4 vCPUs (AMD EPYC).", "Together these used 30 vCPU-minutes."]}}